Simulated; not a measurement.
{"series": "CH3C(O)CHCCH2* → CH3C(O)CHCCH* + H*, on the clean faces of conductors", "what_changes": "the face", "about": "These values are gathered from the members' own records, and the series may have further members that aren't given here. A pair of members is compared in the methods that have both. The methods disagree on it if two put it in opposite orders, each by more than any stated margin, and it's otherwise too close to tell if one is within that margin. Signs are counted likewise. A percentage is null where the mean size is within the margin. Agreement between methods doesn't show that they're right.", "quantities": [{"quantity": "the reaction's energy, in eV", "methods_and_checks": ["Plane-wave PAW DFT. rev-vdW-DF2 made the structures and vibrations, from starts that learned potentials proposed, and r²SCAN+rVV10, optB88-vdW and RPBE are single points on those structures. optB88-vdW is close kin to rev-vdW-DF2, so their agreement shows little, and RPBE has no dispersion, so it binds large fragments too weakly. A star marks what is adsorbed. Each fragment is alone in its cell on a clean face, where a film that grows is crowded and rough. Energies are electronic, with no zero-point energy unless they say so. Against 9 binding energies of H, O and small molecules on Ru, Rh and Ir, derived from measurements, the mean absolute error was 0.33 eV (29% of the mean size) in rev-vdW-DF2, 0.49 (43%) in r²SCAN+rVV10, 0.33 (29%) in optB88-vdW and 0.29 (25%) in RPBE. In rev-vdW-DF2, all of them were too strong. RPBE's error is mostly that of NH₃ and two alkanes, which it binds too weakly or not at all. In rev-vdW-DF2, 7 differences between them of over 0.2 eV (0.61 on average) were 25% off, and 100% had the right sign. So rev-vdW-DF2 missed our pass mark (0.2 eV and 25%, with differences under 50% off and 85% right in sign). Trends between faces are barely tested. No measured case had a halogen, a precursor or a large ligand, or was on Mo or a compound."], "members": [{"member": "IrAl(110)", "rev-vdW-DF2": -0.59, "r²SCAN+rVV10": -0.85, "optB88-vdW": -0.47, "RPBE": -0.25}, {"member": "Mo(321)", "rev-vdW-DF2": -0.86, "r²SCAN+rVV10": -0.99, "optB88-vdW": -0.93, "RPBE": -1.26}, {"member": "ScSi(010)", "rev-vdW-DF2": -0.01, "r²SCAN+rVV10": -0.02, "optB88-vdW": -0.01, "RPBE": 0.17}], "agreement": {"margin": 0.05, "all methods but RPBE": {"on_each_member's_sign": {"agree": 2, "disagree": 0, "too_close_to_tell": 1}, "on_each_pair's_order": {"agree": 3, "disagree": 0}}, "all methods": {"on_each_member's_sign": {"agree": 2, "disagree": 0, "too_close_to_tell": 1}, "on_each_pair's_order": {"agree": 3, "disagree": 0}}, "r²SCAN+rVV10 against rev-vdW-DF2": {"on_each_member's_sign": {"agree": 2, "disagree": 0, "too_close_to_tell": 1}, "on_each_pair's_order": {"agree": 3, "disagree": 0}, "mean_difference": -0.133, "mean_absolute_difference_as_percent_of_the_mean_size": 27.4, "mean_absolute_difference_in_changes_between_members_as_percent_of_their_mean_size": 29.4}, "optB88-vdW against rev-vdW-DF2": {"on_each_member's_sign": {"agree": 2, "disagree": 0, "too_close_to_tell": 1}, "on_each_pair's_order": {"agree": 3, "disagree": 0}, "mean_difference": 0.0167, "mean_absolute_difference_as_percent_of_the_mean_size": 13.0, "mean_absolute_difference_in_changes_between_members_as_percent_of_their_mean_size": 22.4}, "RPBE against rev-vdW-DF2": {"on_each_member's_sign": {"agree": 2, "disagree": 0, "too_close_to_tell": 1}, "on_each_pair's_order": {"agree": 3, "disagree": 0}, "mean_difference": 0.04, "mean_absolute_difference_as_percent_of_the_mean_size": 63.0, "mean_absolute_difference_in_changes_between_members_as_percent_of_their_mean_size": 87.1}}}, {"quantity": "the barrier, as the rise from the reactants to the highest of them, the top and the products, in eV", "methods_and_checks": ["Plane-wave PAW DFT. rev-vdW-DF2 made the structures and vibrations, from starts that learned potentials proposed, and r²SCAN+rVV10, optB88-vdW and RPBE are single points on those structures. optB88-vdW is close kin to rev-vdW-DF2, so their agreement shows little, and RPBE has no dispersion, so it binds large fragments too weakly. A star marks what is adsorbed. Each fragment is alone in its cell on a clean face, where a film that grows is crowded and rough. Energies are electronic, with no zero-point energy unless they say so. Against 15 barriers of small molecules on Ru, Rh, Ir and NiAl, derived from measurements (three are those of functionals that match molecular beams, one of them RPBE), the mean absolute error was 0.41 eV (46% of the mean size) in rev-vdW-DF2, 0.50 (55%) in r²SCAN+rVV10, 0.35 (39%) in optB88-vdW and 0.16 (18%) in RPBE. On average rev-vdW-DF2 put the 7 from the gas 0.56 eV (77%) too low, the 5 splittings on the surface 0.29 eV (31%) too low and the 3 recombinations 0.28 eV (22%) too high. In rev-vdW-DF2, 29 differences between them of over 0.2 eV (0.87 on average) were 58% off, and 86% had the right sign. So rev-vdW-DF2 missed our pass mark (0.2 eV and 25%, with differences under 50% off and 85% right in sign). RPBE met it. Trends between faces are barely tested. No measured case had a halogen, a precursor or a large ligand, or was on Mo or a silicide."], "members": [{"member": "IrAl(110)", "rev-vdW-DF2": 0.52, "r²SCAN+rVV10": 0.45, "optB88-vdW": 0.6, "RPBE": 0.64}, {"member": "Mo(321)", "rev-vdW-DF2": 0.42, "r²SCAN+rVV10": 0.38, "optB88-vdW": 0.46, "RPBE": 0.28}, {"member": "ScSi(010)", "rev-vdW-DF2": 0.91, "r²SCAN+rVV10": 0.96, "optB88-vdW": 0.93, "RPBE": 1.14}], "agreement": {"margin": 0.05, "all methods but RPBE": {"on_each_member's_sign": {"agree": 3, "disagree": 0}, "on_each_pair's_order": {"agree": 3, "disagree": 0}}, "all methods": {"on_each_member's_sign": {"agree": 3, "disagree": 0}, "on_each_pair's_order": {"agree": 3, "disagree": 0}}, "r²SCAN+rVV10 against rev-vdW-DF2": {"on_each_member's_sign": {"agree": 3, "disagree": 0}, "on_each_pair's_order": {"agree": 3, "disagree": 0}, "mean_difference": -0.02, "mean_absolute_difference_as_percent_of_the_mean_size": 8.6, "mean_absolute_difference_in_changes_between_members_as_percent_of_their_mean_size": 24.5}, "optB88-vdW against rev-vdW-DF2": {"on_each_member's_sign": {"agree": 3, "disagree": 0}, "on_each_pair's_order": {"agree": 3, "disagree": 0}, "mean_difference": 0.0467, "mean_absolute_difference_as_percent_of_the_mean_size": 7.6, "mean_absolute_difference_in_changes_between_members_as_percent_of_their_mean_size": 12.2}, "RPBE against rev-vdW-DF2": {"on_each_member's_sign": {"agree": 3, "disagree": 0}, "on_each_pair's_order": {"agree": 3, "disagree": 0}, "mean_difference": 0.07, "mean_absolute_difference_as_percent_of_the_mean_size": 26.5, "mean_absolute_difference_in_changes_between_members_as_percent_of_their_mean_size": 75.5}}}]}